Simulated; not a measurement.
{"material": "amorphous SiO₂/largely crystalline HfO₂ with an oxide layer of 50% Gd and 50% P", "family": "dipole layers between amorphous silica and largely crystalline hafnia", "design": {"dopant": "P", "codopant": "Gd", "share": 50}, "added_cations_1e14_per_cm2": {"Gd": 3.63, "P": 3.63}, "method": "Learned potentials made this structure. NEP89 quenched the two films, and PET-MAD relaxed them, and then, with every mass set to 25 u, melted the middle of the stack at 5000 K, held it at 3200 K for 4.5 ps, cooled it to 1400 K in 9 ps and then to 100 K, and relaxed it. r²SCAN in VASP at 420 eV (PAW, Γ point, dipole correction) then relaxed it for up to 12 steps, towards 0.12 eV/Å. Atoms tagged 0 stayed where the potentials put them, and those tagged 2 moved as one body. A threshold shift is the vacuum step of a blank, which is the same stack with a layer of HfO₂, less this stack's. The learned potential is poor for open 4f shells, so it melted Y in place of Gd, and only the DFT relaxation tells the two apart. There Gd is trivalent, with its 4f electrons held in the core, so their levels are left out of the gap. In trials with P alone, no chain of bonds joined the silica to the hafnia in 3 of 16 cells. The shift of such a cell is that of two separate faces with the oxide between them, and not of a bonded gate stack. Our DFT code has no PAW file of Eu, Gd or Yb with 4f in the core, so VASP calculated these cells. The undoped ones are our DFT code's.", "check_against_measurements": "This method missed its check: for six elements, differences between mean shifts were 0.32 V off, where 0.25 was allowed and predicting no change gives 0.44. That supports a large change's direction, and not its size. The other quantities are unchecked. Measured with Gd alone, in other stacks: about −0.35 V from a cap of unknown dose, though +0.11 V without the gate's silicon overlayer (Caraveo-Frescas et al., Applied Physics Letters, 2012). No measured shift was compared for P.", "limits": "There is no silicon channel, gate metal or fixed charge, and the layer was put at the interface by hand. The potentials have no explicit long-range electrostatics. PET-MAD's energies favour large dipoles more than r²SCAN's do, so it probably exaggerates differences between layers. The slab's free faces can set its gap. The melt's height is fixed by an assumed volume for each oxide, which the added thickness mostly repeats.", "note": "This is one small glass. Its step scatters from glass to glass by 0.6 to 1.2 V, depending on the layer, so only the mean of many is a prediction. A state's shares are of its weight inside VASP's PAW spheres, and another division would give other shares.", "zero_of_the_shifts": "The blank only adds HfO₂ to HfO₂, which should shift nothing, yet its vacuum step lies 0.26 ± 0.05 V from that of the stack with no layer, for an unknown cause. So the zero of these shifts is unsure by about that much, and those from the blank were mostly more negative than the measured ones.", "threshold_shift_of_all_cells_V": {"mean": -0.364, "standard_error": 0.089, "cells": 127, "mean_from_the_stack_with_no_layer": -0.092}, "r2SCAN": {"vacuum_step_hafnia_less_silica_eV": -1.227, "slab_gap_eV": 3.405, "highest_filled_state_shares": {"Si": 0.0, "O": 0.89, "Hf": 0.0, "P": 0.0, "Gd": 0.1}, "lowest_empty_state_shares": {"Si": 0.0, "O": 0.14, "Hf": 0.86, "P": 0.0, "Gd": 0.0}, "threshold_shift_V": -0.378, "largest_force_left_eV_per_angstrom": 0.226, "dopants": {"Gd": {"effective_coordination_number": 4.39, "oxygen_bond_angstrom": 2.233, "share_of_its_oxygens_on_Si": 0.26, "share_of_its_oxygens_on_Hf": 0.47}, "P": {"effective_coordination_number": 3.89, "oxygen_bond_angstrom": 1.532, "share_of_its_oxygens_on_Si": 0.19, "share_of_its_oxygens_on_Hf": 0.44}}, "Si_O_Si_bridges": 44, "oxygens_on_one_Si": 8, "O_O_bonds": 0}, "structure_from_the_learned_potentials": {"cell_angstrom": [10.5, 10.5, 30.0], "elements": "Si Si O O Si O O Si O Si Si Si O O O O Si Si O O O O Si O O O O O Si O Si O O O O O Si O Si O Si O O O O O O O O O Si O Si Si Si Si O Si O O O O O Si Si O O O O O O Si O Hf O Hf O O O O O O O O O Hf O Hf Hf O O O O O O Hf Hf O Hf Hf O O O O O O Hf Hf O Hf Hf Hf O O Hf O Hf O O Hf O Hf O O Hf Hf O Hf O O O O O O Hf O O O O Hf O Hf O O O O O P O O Gd Gd O O Gd O O O O O O P O O P O P Gd", "tags": "011000010001101000101101010110100101011010111000000101110001111011010101222121111121211212211212111121122221112122212222222212112221112211221111111111111111111111111111", "positions_angstrom": [[4.136, 7.156, 6.436], [6.379, 1.445, 13.988], [7.455, 3.636, 11.272], [8.192, 3.64, 8.754], [0.783, 10.255, 6.088], [3.46, 0.611, 9.12], [5.888, 6.121, 8.654], [4.759, 6.802, 12.079], [10.328, 5.417, 8.033], [1.398, 2.364, 6.581], [1.23, 7.497, 6.007], [6.874, 9.044, 12.976], [0.194, 8.676, 11.85], [1.045, 3.868, 6.157], [2.468, 2.778, 9.949], [9.166, 0.664, 8.953], [3.33, 0.616, 7.512], [4.938, 7.411, 9.051], [5.609, 7.974, 12.761], [4.761, 0.127, 6.973], [5.558, 5.355, 12.249], [7.342, 8.607, 14.416], [5.347, 4.935, 7.632], [3.171, 1.058, 11.799], [4.253, 4.158, 8.541], [6.332, 0.118, 13.035], [7.31, 9.97, 7.189], [1.395, 6.61, 10.009], [9.3, 8.021, 11.322], [4.71, 5.647, 6.316], [8.709, 3.64, 10.269], [0.608, 2.029, 7.962], [0.932, 1.259, 5.452], [1.068, 0.608, 10.158], [3.703, 7.352, 7.994], [3.169, 5.009, 10.805], [5.804, 9.42, 7.257], [4.961, 3.167, 10.816], [9.914, 5.354, 12.24], [8.168, 1.87, 6.807], [10.462, 1.483, 9.373], [9.794, 10.191, 6.684], [10.024, 9.876, 14.053], [5.951, 2.798, 13.176], [3.153, 6.79, 12.47], [0.265, 6.257, 5.563], [1.03, 7.616, 7.636], [5.348, 8.243, 6.189], [2.071, 10.156, 7.106], [5.714, 8.797, 8.761], [7.937, 3.423, 7.18], [9.829, 2.488, 10.458], [8.584, 0.428, 7.431], [2.556, 1.208, 10.301], [3.725, 3.778, 9.993], [2.126, 6.08, 11.364], [6.418, 3.913, 7.004], [10.377, 4.962, 6.47], [2.784, 7.264, 5.579], [4.57, 7.311, 10.561], [1.21, 7.794, 14.253], [9.59, 4.902, 10.728], [5.628, 1.588, 15.421], [0.256, 6.779, 8.801], [5.976, 3.786, 11.911], [7.943, 8.885, 11.687], [2.973, 2.084, 6.883], [9.564, 7.57, 9.71], [0.846, 8.879, 5.236], [9.1, 6.73, 12.336], [8.918, 4.305, 6.226], [0.686, 9.007, 13.402], [3.521, 0.336, 24.699], [10.141, 7.333, 23.236], [6.007, 2.084, 22.936], [5.703, 3.82, 19.278], [6.004, 5.583, 22.943], [9.98, 7.308, 21.173], [0.23, 1.093, 16.704], [4.477, 5.559, 19.151], [8.778, 7.495, 16.379], [2.332, 0.275, 20.248], [0.756, 9.082, 22.944], [8.738, 2.694, 18.252], [0.753, 5.584, 22.949], [8.782, 5.744, 20.609], [9.395, 3.308, 15.775], [2.228, 2.084, 24.328], [6.1, 0.596, 19.461], [8.769, 3.832, 24.704], [8.73, 2.089, 22.74], [1.713, 6.628, 19.909], [10.052, 0.291, 21.081], [3.483, 2.091, 22.744], [7.882, 1.65, 14.627], [10.14, 3.833, 23.233], [3.166, 2.124, 20.657], [4.402, 7.306, 21.101], [0.224, 2.913, 17.45], [8.99, 2.006, 20.308], [6.006, 9.082, 22.94], [2.817, 0.489, 17.416], [6.935, 5.245, 19.982], [3.481, 9.081, 22.747], [3.519, 3.833, 24.702], [8.727, 5.582, 22.748], [2.227, 5.582, 24.332], [3.707, 9.257, 20.616], [9.573, 3.87, 20.962], [9.031, 9.042, 20.564], [2.226, 9.082, 24.331], [1.277, 0.16, 18.436], [8.769, 0.336, 24.694], [8.768, 7.333, 24.706], [7.476, 9.082, 24.328], [7.48, 7.553, 20.757], [10.144, 0.334, 23.227], [6.328, 3.832, 24.754], [3.478, 5.582, 22.746], [7.478, 2.084, 24.324], [3.518, 7.332, 24.701], [4.894, 0.334, 23.23], [6.33, 0.335, 24.754], [1.078, 3.832, 24.76], [3.161, 5.396, 20.669], [7.476, 5.582, 24.331], [6.932, 2.446, 20.099], [7.341, 2.3, 16.653], [1.081, 0.334, 24.754], [1.078, 7.335, 24.764], [6.328, 7.334, 24.756], [2.096, 3.763, 20.475], [4.714, 0.462, 21.139], [0.487, 1.889, 19.182], [4.89, 3.833, 23.228], [8.73, 9.079, 22.746], [4.586, 3.796, 21.113], [5.388, 9.13, 19.475], [0.756, 2.085, 22.94], [4.89, 7.331, 23.23], [6.798, 0.749, 17.653], [5.915, 7.1, 19.639], [7.752, 0.144, 20.386], [9.447, 4.3, 13.431], [6.832, 7.095, 17.799], [4.421, 2.112, 19.059], [1.535, 7.011, 17.412], [8.421, 7.439, 17.804], [5.938, 3.53, 17.298], [2.007, 3.474, 16.848], [3.74, 2.134, 16.465], [6.515, 6.944, 15.446], [2.915, 8.525, 18.863], [9.119, 6.325, 18.652], [10.028, 1.334, 14.532], [4.391, 6.557, 15.41], [2.052, 9.984, 13.264], [0.534, 8.746, 19.017], [7.892, 5.164, 15.176], [1.015, 5.474, 12.378], [8.514, 8.765, 18.589], [1.639, 7.648, 18.758], [1.087, 1.808, 13.054], [3.212, 1.468, 14.321], [9.315, 4.697, 14.986], [0.04, 5.442, 15.394], [2.37, 0.995, 13.172], [2.252, 6.42, 15.388]]}, "structure_after_r2SCAN": {"cell_angstrom": [10.5, 10.5, 30.0], "elements": "Si Si O O Si O O Si O Si Si Si O O O O Si Si O O O O Si O O O O O Si O Si O O O O O Si O Si O Si O O O O O O O O O Si O Si Si Si Si O Si O O O O O Si Si O O O O O O Si O Hf O Hf O O O O O O O O O Hf O Hf Hf O O O O O O Hf Hf O Hf Hf O O O O O O Hf Hf O Hf Hf Hf O O Hf O Hf O O Hf O Hf O O Hf Hf O Hf O O O O O O Hf O O O O Hf O Hf O O O O O P O O Gd Gd O O Gd O O O O O O P O O P O P Gd", "tags": "011000010001101000101101010110100101011010111000000101110001111011010101222121111121211212211212111121122221112122212222222212112221112211221111111111111111111111111111", "positions_angstrom": [[4.136, 7.156, 6.436], [6.347, 1.458, 13.883], [7.489, 3.641, 11.276], [8.192, 3.64, 8.754], [0.783, 10.255, 6.088], [3.46, 0.611, 9.12], [5.888, 6.121, 8.654], [4.781, 6.809, 12.075], [10.328, 5.417, 8.033], [1.398, 2.364, 6.581], [1.23, 7.497, 6.007], [6.874, 9.131, 12.909], [0.245, 8.701, 11.855], [1.045, 3.868, 6.157], [2.485, 2.748, 10.011], [9.166, 0.664, 8.953], [3.33, 0.616, 7.512], [4.938, 7.411, 9.051], [5.692, 7.938, 12.773], [4.761, 0.127, 6.973], [5.585, 5.367, 12.193], [7.308, 8.835, 14.389], [5.347, 4.935, 7.632], [3.177, 0.891, 11.78], [4.253, 4.158, 8.541], [6.251, 0.176, 12.868], [7.31, 9.97, 7.189], [1.403, 6.608, 9.998], [9.342, 8.072, 11.311], [4.71, 5.647, 6.316], [8.728, 3.662, 10.258], [0.608, 2.029, 7.962], [0.932, 1.259, 5.452], [1.057, 0.585, 10.14], [3.703, 7.352, 7.994], [3.197, 5.014, 10.774], [5.804, 9.42, 7.257], [4.995, 3.164, 10.781], [9.942, 5.391, 12.199], [8.168, 1.87, 6.807], [10.464, 1.482, 9.369], [9.794, 10.191, 6.684], [10.098, 9.72, 14.157], [5.913, 2.853, 13.154], [3.176, 6.797, 12.429], [0.265, 6.257, 5.563], [1.03, 7.616, 7.636], [5.348, 8.243, 6.189], [2.071, 10.156, 7.106], [5.714, 8.797, 8.761], [7.937, 3.423, 7.18], [9.855, 2.516, 10.442], [8.584, 0.428, 7.431], [2.551, 1.164, 10.31], [3.735, 3.76, 9.99], [2.154, 6.076, 11.342], [6.418, 3.913, 7.004], [10.377, 4.962, 6.47], [2.784, 7.264, 5.579], [4.606, 7.354, 10.568], [1.245, 7.589, 14.167], [9.585, 4.947, 10.691], [5.647, 1.611, 15.338], [0.256, 6.779, 8.801], [5.995, 3.805, 11.874], [7.98, 8.938, 11.658], [2.973, 2.084, 6.883], [9.587, 7.601, 9.704], [0.846, 8.879, 5.236], [9.142, 6.775, 12.319], [8.918, 4.305, 6.226], [0.751, 8.889, 13.443], [3.462, 0.583, 24.466], [10.082, 7.58, 23.002], [5.948, 2.331, 22.702], [5.702, 4.05, 19.086], [5.945, 5.83, 22.71], [9.932, 7.562, 20.95], [0.282, 1.281, 16.58], [4.484, 5.788, 18.931], [8.821, 7.592, 16.178], [2.331, 0.485, 20.064], [0.696, 9.329, 22.71], [8.791, 2.882, 18.096], [0.694, 5.831, 22.716], [8.75, 5.979, 20.403], [9.308, 3.273, 15.638], [2.169, 2.331, 24.094], [6.084, 0.829, 19.277], [8.71, 4.079, 24.471], [8.671, 2.336, 22.507], [1.733, 6.9, 19.78], [10.026, 0.532, 20.83], [3.424, 2.338, 22.51], [7.866, 1.644, 14.46], [10.081, 4.08, 22.999], [3.124, 2.353, 20.43], [4.406, 7.538, 20.884], [0.25, 3.138, 17.258], [8.956, 2.251, 20.112], [5.946, 9.33, 22.707], [2.847, 0.694, 17.287], [6.914, 5.484, 19.777], [3.422, 9.328, 22.514], [3.46, 4.08, 24.469], [8.668, 5.83, 22.514], [2.168, 5.829, 24.099], [3.702, 9.485, 20.399], [9.54, 4.109, 20.766], [8.981, 9.282, 20.344], [2.167, 9.329, 24.098], [1.281, 0.383, 18.254], [8.71, 0.583, 24.461], [8.709, 7.58, 24.472], [7.417, 9.329, 24.095], [7.454, 7.785, 20.528], [10.085, 0.581, 22.994], [6.269, 4.079, 24.52], [3.419, 5.83, 22.512], [7.418, 2.331, 24.091], [3.459, 7.58, 24.467], [4.834, 0.581, 22.996], [6.271, 0.582, 24.52], [1.019, 4.079, 24.526], [3.171, 5.638, 20.451], [7.416, 5.829, 24.097], [6.927, 2.682, 19.899], [7.352, 2.428, 16.472], [1.022, 0.581, 24.52], [1.019, 7.582, 24.53], [6.268, 7.581, 24.523], [2.112, 4.022, 20.238], [4.68, 0.706, 20.92], [0.615, 2.171, 18.97], [4.831, 4.08, 22.995], [8.671, 9.326, 22.512], [4.573, 4.027, 20.891], [5.385, 9.37, 19.275], [0.697, 2.332, 22.707], [4.831, 7.578, 22.996], [6.901, 0.911, 17.531], [5.902, 7.339, 19.41], [7.712, 0.37, 20.212], [9.464, 4.356, 13.386], [6.845, 7.309, 17.598], [4.413, 2.348, 18.857], [1.598, 7.127, 17.287], [8.446, 7.616, 17.592], [5.958, 3.661, 17.124], [2.005, 3.767, 16.542], [3.784, 2.344, 16.342], [6.495, 7.007, 15.252], [2.952, 8.72, 18.661], [9.106, 6.505, 18.467], [10.017, 1.24, 14.441], [4.409, 6.44, 15.228], [2.112, 9.902, 13.393], [0.571, 8.955, 18.774], [7.825, 5.146, 15.082], [1.044, 5.434, 12.333], [8.557, 8.945, 18.364], [1.668, 7.859, 18.579], [1.1, 1.675, 12.959], [3.238, 1.502, 14.236], [9.248, 4.688, 14.926], [-0.068, 5.383, 15.501], [2.395, 0.902, 13.158], [2.28, 6.187, 15.381]]}, "run_times": ["melt and quench of 2 cells with the learned potential PET-MAD, 64 runs (168 atoms): 2,026 to 5,715 s each on 4 vCPUs (AMD EPYC, Intel Xeon).", "r²SCAN relaxation in VASP, 127 runs (168 atoms): 1,042 to 12,945 s each on 16 vCPUs (AMD EPYC, Intel Xeon).", "HSE06 single point in VASP, 4 runs (168 atoms): 2,112 to 3,821 s each on 16 vCPUs (AMD EPYC)."]}